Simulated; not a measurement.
{"formula": "SrCa3Zn", "space_group": "P2_1/m", "property": "relaxed structure and formation energy", "method": {"name": "r²SCAN", "program": "dft", "known_error": "On alloys and other crystals with few anions or none in our tests, it missed measured formation enthalpies by 0.05 eV per atom and volumes by 1.5% on average. Its competing phases and elements may have used any of our builds. Put on one zero, their energies agreed within 0.13 meV per atom in nine of ten, but about one magnetic run in fifty ended in another state."}, "notes": ["A learned potential took the relaxation's first steps, and DFT finished it. No distortion of lower symmetry was looked for, except any that an order of spins or orbitals brings, so the crystal may be unstable against one.", "The hull is built from a list of measured and predicted phases of these elements, in the same method. Most of those were relaxed by a learned potential and then loosely by DFT, which in a few left the potential's cell as it was.", "The states at the Fermi level are averaged over about 0.1 eV.", "A label such as Ca1 counts that element's sites, in the structure's order.", "The formation energy is relative to fcc Sr (ferromagnetic in r²SCAN, unlike the real metal; the moments lower that metal by about 8 meV per Sr atom), fcc Ca and hcp Zn."], "caution": "Some of these results are doubtful; see the notes after them.", "structure": {"cell": {"a": 6.157, "b": 7.963, "c": 8.19, "beta": 99.88}, "sites": [["Sr", "2e", 0.027, 0.25, 0.0826], ["Ca", "2e", 0.9077, 0.25, 0.5702], ["Ca", "4f", 0.453, 0.0146, 0.7565], ["Zn", "2e", 0.3614, 0.25, 0.453]], "relaxed_in": "r²SCAN", "before_relaxation": {"source": "a calculated one from the Alexandria database", "space_group": "P2_1/m", "cell": {"a": 6.216, "b": 7.721, "c": 8.223, "beta": 100.12}, "sites": [["Sr", "2e", 0.022, 0.25, 0.0795], ["Ca", "2e", 0.8973, 0.25, 0.5751], ["Ca", "4f", 0.4491, 0.0124, 0.7625], ["Zn", "2e", 0.3463, 0.25, 0.4516]]}}, "values": {"formation_energy_eV_per_atom": -0.051, "energy_above_hull_meV_per_atom": 54, "cohesive_energy_eV_per_atom": 1.95, "band_gap_eV": 0.0, "states_at_fermi_level_per_eV_per_atom": 0.81, "unenhanced_sommerfeld_coefficient_mJ_per_K2_per_mol_of_atoms": 1.92, "density_g_per_cm3": 2.29, "volume_Å3_per_atom": 39.56, "magnetic_order": "antiferromagnetic", "kind_of_order_is_decided_in_this_method": true, "net_moment_μB_per_formula_unit": 0.0, "dimensions_of_bonding": 3, "is_polar": false, "nearest_neighbours_Å": {"Ca–Zn": 3.06, "Sr–Zn": 3.36}, "neighbours": {"Sr": "1 Zn at 3.36 Å, 6 Ca at 3.87 to 4.18 Å and 2 Sr at 4.20 Å", "Ca1": "2 Zn at 3.11 and 3.34 Å (146° apart), 6 Ca (2 at 3.81, 2 at 3.89 and 2 at 3.92 Å) and 2 Sr at 4.13 and 4.18 Å", "Ca2": "2 Zn at 3.06 and 3.09 Å (90° apart), 5 Ca at 3.75 to 3.94 Å and 2 Sr at 3.87 and 4.03 Å", "Zn": "6 Ca at 3.06 to 3.34 Å and 1 Sr at 3.36 Å"}, "lowest_mixture_of_other_formulas": [{"formula": "Ca2Zn", "space_group": "I4/mmm", "share_of_atoms": 0.6, "formation_energy_eV_per_atom": -0.171, "structure_is_by_analogy": true}, {"formula": "Sr2Ca", "space_group": "P-3m1", "share_of_atoms": 0.3, "formation_energy_eV_per_atom": -0.01, "structure_is_from": "our own calculations"}, {"formula": "Ca", "share_of_atoms": 0.1}], "energy_above_that_mixture_meV_per_atom": 54}, "notes_on_the_results": {"notes": ["Another structure of this formula, one from Alexandria in space group Cm, lies 35 meV per atom below the crystal. That structure has a formation energy of −0.086 eV per atom and 38.3 Å³ per atom, and is listed with 10 atoms in its primitive cell. On its own mesh of k-points, that structure's gap is zero in r²SCAN.", "Only some starts reach its moments, and DFT often gives such a metal moments that the real one lacks, so this one's may not be real."]}, "run_times": {"relaxation_and_ground_state": ["The learned potential PET-MAD, first guess at the structure, which DFT may not use (10 atoms): 12 s on 4 vCPUs (AMD EPYC).", "r²SCAN single point, 2 runs (10 atoms): 19 s (90 k-points, light settings) and 54 s (24 k-points, spin-polarised) on 4 vCPUs (Intel Xeon).", "r²SCAN single point, 9 runs (spin-polarised, light settings): from 20 s to 1.9 min (both of those: 20 atoms, 48 k-points) on 16 vCPUs, summing to 7.6 min.", "r²SCAN relaxation, 6 runs: from 11 s (10 atoms, 96 k-points, 6 steps) to 2.7 min (10 atoms, 224 k-points, spin-polarised, 5 steps) on 16 vCPUs, summing to 9.5 min.", "r²SCAN single point with band energies (20 atoms, 112 k-points, bands at 120 k-points, spin-polarised): 4.3 min on 16 vCPUs (Intel Xeon).", "Together these used 5.8 vCPU-hours."]}}